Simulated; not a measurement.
{"formula": "CuPS", "space_group": "Pnma", "property": "plasma frequency and Fermi velocity", "method": {"name": "r²SCAN", "program": "The DFT code and BoltzTraP2 26.3.1", "known_error": "In our tests on 28 metals, its plasma frequencies missed the measured ones by 13% in the median and were mostly too high, most of all in the magnets Fe and FeSn, at 1.7 and 2.6 times the measured."}, "notes": ["BoltzTraP2 interpolated the bands from 448 irreducible k-points. The sums over the Fermi surface are at 300 K, without spin–orbit coupling. The plasma frequency is Drude's, unscreened. All electrons are taken to have one mean free path λ, which isn't calculated. Correlations that make electrons heavier are left out.", "The remaining notes are on the crystal's structure and ground state.", "r²SCAN puts Cu's and Ag's filled d levels too high, so such a compound's gap is typically 0.6 to 1.1 eV too narrow, and can close."], "caution": "Some of these results are doubtful; see the notes after them.", "values": {"plasma_frequency_eV": 0.48, "rms_fermi_velocity_1e5_m_per_s": 2.24, "resistivity_times_mean_free_path_1e-16_ohm_m2": 517, "lowest_plasma_frequency_eV": 0.29, "highest_plasma_frequency_eV": 0.73, "resistivity_times_mean_free_path_along_best_axis_1e-16_ohm_m2": 249, "resistivity_times_mean_free_path_along_worst_axis_1e-16_ohm_m2": null}, "structure": {"cell": {"a": 11.079, "b": 3.547, "c": 5.283}, "sites": [["Cu", "4c", 0.1598, 0.25, 0.0934], ["P", "4c", 0.0079, 0.25, 0.3611], ["S", "4c", 0.336, 0.25, 0.3136]], "relaxed_in": "r²SCAN", "starting_structure": "a calculated one from the Alexandria database"}, "ground_state": {"method": "r²SCAN", "program": "dft", "energy_above_hull_meV_per_atom": 3, "magnetic_order": "none"}, "notes_on_the_results": {"notes": ["The plasma frequency is 0.73 eV along b, 0.30 along c and 0.29 along a, with a root mean square of 0.48.", "The resistivity times λ is 249 × 10⁻¹⁶ Ω m² along b, 1100 along a and 1100 along c, with a harmonic mean of 517. A product of over 999 isn't given as a value, since it is only rough, and the k-mesh's noise can make it far too low.", "In this method it has few carriers, whose number rests on a slight overlap of the bands, so these figures are only rough."]}, "run_times": {"this_property": ["r²SCAN single point with band energies, 5 runs (12 atoms, 216 k-points): from 8 s (bands at 78 k-points) to 15 s (bands at 448 k-points) on 16 vCPUs (AMD EPYC), summing to 55 s.", "BoltzTraP2, band interpolation and Boltzmann transport, 3 runs (12 atoms, 5 bands): from 2 s (78 irreducible k-points) to 3 s (448 irreducible k-points) on 4 vCPUs (AMD EPYC), summing to 8 s.", "Together these used 15 vCPU-minutes."]}}